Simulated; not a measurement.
{"series": "Crystals in Pm-3m with 3 Rh and 1 X in the primitive cell (further candidates)", "what_changes": "the element X, and at times its site or the structure's type", "about": "These values are gathered from the members' own records, and the series may have further members that aren't given here. A pair of members is compared in the methods that have both. The methods disagree on it if two put it in opposite orders, each by more than any stated margin, and it's otherwise too close to tell if one is within that margin. Signs are counted likewise. A percentage is null where the mean size is within the margin. Agreement between methods doesn't show that they're right.", "quantities": [{"quantity": "the mean ρλ at 295 K, in 1e-16 Ω m²", "methods_and_checks": ["Plane-wave PAW DFT, on perfect crystals, each at its functional's own 0 K lattice."], "members": [{"member": "ScRh3 (space group Pm-3m)", "note": "In HSE06 the program warned of a possible lower state, with a gap or unpaired spins, though true metals can get that warning too. A search of the primitive cell found none.", "r²SCAN": 7.47, "PBEsol": 7.09, "RPBE": 7.61, "r²SCAN with spin–orbit coupling": 7.59, "LAK": 7.68, "TASK": 7.93, "HSE06": 7.82}, {"member": "TiRh3 (space group Pm-3m)", "r²SCAN": 7.11, "PBEsol": 6.87, "RPBE": 7.13, "r²SCAN with spin–orbit coupling": 7.15, "LAK": 7.27, "TASK": 6.93, "HSE06": 7.84}, {"member": "VRh3 (space group Pm-3m)", "note": "In HSE06 the program warned of a possible lower state, with a gap or unpaired spins, though true metals can get that warning too. A search of the primitive cell found one 1.4 meV an atom lower, with moments of up to 0.47 µB. All other HSE06 values here are of the higher state. In HSE06 the lower one's mean ρλ is 9.48e-16 Ω m², or 0.933 times the higher one's. Hybrids tend to overstate metals' magnetism, and no finer mesh was tried, so the real crystal may have no such state.", "r²SCAN": 9.27, "PBEsol": 9.03, "RPBE": 9.33, "r²SCAN with spin–orbit coupling": 9.36, "LAK": 9.41, "TASK": 8.84, "HSE06": 10.2}, {"member": "ZrRh3 (space group Pm-3m)", "r²SCAN": 7.35, "PBEsol": 7.08, "RPBE": 7.42, "r²SCAN with spin–orbit coupling": 7.43, "LAK": 7.41, "TASK": 7.25, "HSE06": 8.02}, {"member": "NbRh3 (space group Pm-3m)", "note": "In HSE06 the program warned of a possible lower state, with a gap or unpaired spins, though true metals can get that warning too. A search of the primitive cell found none.", "r²SCAN": 9.44, "PBEsol": 9.19, "RPBE": 9.44, "r²SCAN with spin–orbit coupling": 9.53, "LAK": 9.54, "TASK": 9.01, "HSE06": 10.7}, {"member": "HfRh3 (space group Pm-3m)", "r²SCAN": 7.42, "PBEsol": 7.1, "RPBE": 7.44, "r²SCAN with spin–orbit coupling": 7.49, "LAK": 7.52, "TASK": 7.25, "HSE06": 8.06}, {"member": "TaRh3 (space group Pm-3m)", "note": "In HSE06 the program warned of a possible lower state, with a gap or unpaired spins, though true metals can get that warning too. A search of the primitive cell found none.", "r²SCAN": 9.98, "PBEsol": 9.69, "RPBE": 9.98, "r²SCAN with spin–orbit coupling": 10.1, "LAK": 10.2, "TASK": 9.53, "HSE06": 11.4}], "agreement": {"margin": 0.05, "all methods": {"on_each_member's_sign": {"agree": 7, "disagree": 0}, "on_each_pair's_order": {"agree": 17, "disagree": 2, "too_close_to_tell": 2}}, "PBEsol against r²SCAN": {"on_each_member's_sign": {"agree": 7, "disagree": 0}, "on_each_pair's_order": {"agree": 18, "disagree": 0, "too_close_to_tell": 3}, "mean_difference": -0.284, "mean_absolute_difference_as_percent_of_the_mean_size": 3.4, "mean_absolute_difference_in_changes_between_members_as_percent_of_their_mean_size": 4.2}, "RPBE against r²SCAN": {"on_each_member's_sign": {"agree": 7, "disagree": 0}, "on_each_pair's_order": {"agree": 19, "disagree": 0, "too_close_to_tell": 2}, "mean_difference": 0.0443, "mean_absolute_difference_as_percent_of_the_mean_size": 0.5, "mean_absolute_difference_in_changes_between_members_as_percent_of_their_mean_size": 4.1}, "r²SCAN with spin–orbit coupling against r²SCAN": {"on_each_member's_sign": {"agree": 7, "disagree": 0}, "on_each_pair's_order": {"agree": 20, "disagree": 0, "too_close_to_tell": 1}, "mean_difference": 0.0871, "mean_absolute_difference_as_percent_of_the_mean_size": 1.1, "mean_absolute_difference_in_changes_between_members_as_percent_of_their_mean_size": 2.4}, "LAK against r²SCAN": {"on_each_member's_sign": {"agree": 7, "disagree": 0}, "on_each_pair's_order": {"agree": 20, "disagree": 0, "too_close_to_tell": 1}, "mean_difference": 0.141, "mean_absolute_difference_as_percent_of_the_mean_size": 1.7, "mean_absolute_difference_in_changes_between_members_as_percent_of_their_mean_size": 5.2}, "TASK against r²SCAN": {"on_each_member's_sign": {"agree": 7, "disagree": 0}, "on_each_pair's_order": {"agree": 19, "disagree": 0, "too_close_to_tell": 2}, "mean_difference": -0.186, "mean_absolute_difference_as_percent_of_the_mean_size": 3.8, "mean_absolute_difference_in_changes_between_members_as_percent_of_their_mean_size": 24.9}, "HSE06 against r²SCAN": {"on_each_member's_sign": {"agree": 7, "disagree": 0}, "on_each_pair's_order": {"agree": 17, "disagree": 1, "too_close_to_tell": 3}, "mean_difference": 0.857, "mean_absolute_difference_as_percent_of_the_mean_size": 10.3, "mean_absolute_difference_in_changes_between_members_as_percent_of_their_mean_size": 32.2}}}, {"quantity": "the bulk's mean phonon-limited resistivity at 295 K, in µΩ cm", "methods_and_checks": ["Plane-wave PAW DFT, on perfect crystals, each at its functional's own 0 K lattice. The linearised Boltzmann equation was solved with harmonic phonons and their couplings from density-functional perturbation theory. It leaves out thermal expansion, anharmonicity, defects, and scattering by other electrons or by spins. A mean resistivity is that of the mean conductivity. A mean free path is the Fermi surface's ρλ over the resistivity, unless it's weighted by the current. This method missed its lab check. At room temperature the main method differed from the measured phonon-limited resistivities of 10 compounds by a factor of 1.6 on average (7 too low). Studies of one compound can differ by 70%. It differed from 16 less certain values, most of which include defects' resistance, by a factor of 1.9 on average (15 too low)."], "members": [{"member": "ScRh3 (space group Pm-3m)", "r²SCAN": 14.1, "PBEsol": 13.8, "RPBE": 16.2, "r²SCAN with spin–orbit coupling": 15.3}, {"member": "TiRh3 (space group Pm-3m)", "r²SCAN": 11.9, "PBEsol": 11.2, "RPBE": 13.8, "r²SCAN with spin–orbit coupling": 12.3}, {"member": "VRh3 (space group Pm-3m)", "r²SCAN": 10.3, "PBEsol": 10.2, "RPBE": 12.0, "r²SCAN with spin–orbit coupling": 10.5}, {"member": "ZrRh3 (space group Pm-3m)", "r²SCAN": 11.7, "PBEsol": 11.3, "RPBE": 13.6, "r²SCAN with spin–orbit coupling": 12.0}, {"member": "NbRh3 (space group Pm-3m)", "r²SCAN": 8.46, "PBEsol": 8.01, "RPBE": 9.6, "r²SCAN with spin–orbit coupling": 8.59}, {"member": "HfRh3 (space group Pm-3m)", "r²SCAN": 11.1, "PBEsol": 11.1, "RPBE": 13.4, "r²SCAN with spin–orbit coupling": 11.7}, {"member": "TaRh3 (space group Pm-3m)", "r²SCAN": 8.28, "PBEsol": 7.93, "RPBE": 9.4, "r²SCAN with spin–orbit coupling": 8.58}], "agreement": {"margin": 0.05, "all methods": {"on_each_member's_sign": {"agree": 7, "disagree": 0}, "on_each_pair's_order": {"agree": 19, "disagree": 1, "too_close_to_tell": 1}}, "PBEsol against r²SCAN": {"on_each_member's_sign": {"agree": 7, "disagree": 0}, "on_each_pair's_order": {"agree": 20, "disagree": 1}, "mean_difference": -0.329, "mean_absolute_difference_as_percent_of_the_mean_size": 3.0, "mean_absolute_difference_in_changes_between_members_as_percent_of_their_mean_size": 11.3}, "RPBE against r²SCAN": {"on_each_member's_sign": {"agree": 7, "disagree": 0}, "on_each_pair's_order": {"agree": 21, "disagree": 0}, "mean_difference": 1.74, "mean_absolute_difference_as_percent_of_the_mean_size": 16.0, "mean_absolute_difference_in_changes_between_members_as_percent_of_their_mean_size": 22.0}, "r²SCAN with spin–orbit coupling against r²SCAN": {"on_each_member's_sign": {"agree": 7, "disagree": 0}, "on_each_pair's_order": {"agree": 20, "disagree": 0, "too_close_to_tell": 1}, "mean_difference": 0.447, "mean_absolute_difference_as_percent_of_the_mean_size": 4.1, "mean_absolute_difference_in_changes_between_members_as_percent_of_their_mean_size": 16.0}}}, {"quantity": "the mean resistivity of a 10 nm square line with diffuse walls at 295 K, in µΩ cm", "methods_and_checks": ["Plane-wave PAW DFT, on perfect crystals, each at its functional's own 0 K lattice. Each film or square line is a flawless single crystal at 295 K, with the bulk's bands, and with walls that are assumed to scatter every electron diffusely. Grain boundaries, liners, surface states and confinement are left out, so the narrowest widths only show that model's limit. It's solved in the relaxation-time approximation, in which each state takes the transport time of the nearest patch of the Fermi surface in the bulk's full Boltzmann solution for scattering by phonons. A mean is over 192 evenly spread orientations, as for long grains in series. This model passed its lab check on elemental metals' films. With diffuse faces the main method differed from 16 measured rises in resistivity of thin single-crystal films, of 6 elemental metals and nearly all from one laboratory, by 39% on average (12 too low), where our limit for passing is 50%, and gave about half of the one magnet's. It differed from 12 less certain values by a factor of 1.5 on average. An earlier study of this model missed a stricter limit on more films. Lines are unchecked. No compound has a firm check."], "members": [{"member": "ScRh3 (space group Pm-3m)", "r²SCAN": 21.8, "PBEsol": 21.0, "RPBE": 24.0, "r²SCAN with spin–orbit coupling": 23.1}, {"member": "TiRh3 (space group Pm-3m)", "r²SCAN": 19.2, "PBEsol": 18.2, "RPBE": 21.1, "r²SCAN with spin–orbit coupling": 19.6}, {"member": "VRh3 (space group Pm-3m)", "r²SCAN": 19.5, "PBEsol": 19.1, "RPBE": 21.2, "r²SCAN with spin–orbit coupling": 19.7}, {"member": "ZrRh3 (space group Pm-3m)", "r²SCAN": 19.3, "PBEsol": 18.6, "RPBE": 21.2, "r²SCAN with spin–orbit coupling": 19.6}, {"member": "NbRh3 (space group Pm-3m)", "r²SCAN": 18.1, "PBEsol": 17.3, "RPBE": 19.2, "r²SCAN with spin–orbit coupling": 18.3}, {"member": "HfRh3 (space group Pm-3m)", "r²SCAN": 18.8, "PBEsol": 18.4, "RPBE": 21.1, "r²SCAN with spin–orbit coupling": 19.4}, {"member": "TaRh3 (space group Pm-3m)", "r²SCAN": 18.4, "PBEsol": 17.7, "RPBE": 19.5, "r²SCAN with spin–orbit coupling": 18.8}], "agreement": {"margin": 0.2, "all methods": {"on_each_member's_sign": {"agree": 7, "disagree": 0}, "on_each_pair's_order": {"agree": 15, "disagree": 0, "too_close_to_tell": 6}}, "PBEsol against r²SCAN": {"on_each_member's_sign": {"agree": 7, "disagree": 0}, "on_each_pair's_order": {"agree": 17, "disagree": 0, "too_close_to_tell": 4}, "mean_difference": -0.686, "mean_absolute_difference_as_percent_of_the_mean_size": 3.6, "mean_absolute_difference_in_changes_between_members_as_percent_of_their_mean_size": 19.6}, "RPBE against r²SCAN": {"on_each_member's_sign": {"agree": 7, "disagree": 0}, "on_each_pair's_order": {"agree": 15, "disagree": 0, "too_close_to_tell": 6}, "mean_difference": 1.74, "mean_absolute_difference_as_percent_of_the_mean_size": 9.0, "mean_absolute_difference_in_changes_between_members_as_percent_of_their_mean_size": 43.5}, "r²SCAN with spin–orbit coupling against r²SCAN": {"on_each_member's_sign": {"agree": 7, "disagree": 0}, "on_each_pair's_order": {"agree": 16, "disagree": 0, "too_close_to_tell": 5}, "mean_difference": 0.486, "mean_absolute_difference_as_percent_of_the_mean_size": 2.5, "mean_absolute_difference_in_changes_between_members_as_percent_of_their_mean_size": 30.4}}}]}